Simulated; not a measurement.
{"formula": "Ca4ZnAl3", "space_group": "Pmm2", "property": "relaxed structure and formation energy", "method": {"name": "r²SCAN", "program": "dft", "known_error": "On alloys and other crystals with few anions or none in our tests, it missed measured formation enthalpies by 0.05 eV per atom and volumes by 1.5% on average. Its competing phases and elements may have used any of our builds. Put on one zero, their energies agreed within 0.13 meV per atom in nine of ten, but about one magnetic run in fifty ended in another state."}, "notes": ["A learned potential took the relaxation's first steps, and DFT finished it. No distortion of lower symmetry was looked for, except any that an order of spins or orbitals brings, so the crystal may be unstable against one.", "The hull is built from a list of measured and predicted phases of these elements, in the same method. Most of those were relaxed by a learned potential and then loosely by DFT, which in a few left the potential's cell as it was.", "The states at the Fermi level are averaged over about 0.1 eV.", "A label such as Ca1 counts that element's sites, in the structure's order.", "The formation energy is relative to fcc Ca, hcp Zn and fcc Al.", "Our list of phases has no other structure of this formula, so none was compared."], "values": {"formation_energy_eV_per_atom": -0.251, "energy_above_hull_meV_per_atom": 36, "cohesive_energy_eV_per_atom": 2.82, "band_gap_eV": 0.0, "states_at_fermi_level_per_eV_per_atom": 0.49, "unenhanced_sommerfeld_coefficient_mJ_per_K2_per_mol_of_atoms": 1.15, "density_g_per_cm3": 2.35, "volume_Å3_per_atom": 27.07, "magnetic_order": "none", "dimensions_of_bonding": 3, "is_polar": true, "nearest_neighbours_Å": {"Zn–Al": 2.66, "Al–Al": 2.73, "Ca–Zn": 3.13, "Ca–Al": 3.16}, "neighbours": {"Ca1": "6 Al (4 at 3.22 and 2 at 3.26 Å), 1 Zn at 3.41 Å and 4 Ca at 3.84 Å", "Ca2": "7 Al (4 at 3.22, 2 at 3.26 and 1 at 3.41 Å) and 4 Ca at 3.86 Å", "Ca3": "2 Zn at 3.13 Å, 5 Al (4 at 3.21 and 1 at 3.43 Å) and 4 Ca at 3.86 Å", "Ca4": "3 Al (2 at 3.16 and 1 at 3.40 Å), 4 Zn at 3.22 Å and 4 Ca at 3.84 Å", "Zn": "2 Al at 2.66 Å (118° apart) and 7 Ca (2 at 3.13, 4 at 3.22 and 1 at 3.41 Å)", "Al1": "2 Zn at 2.66 Å (118° apart) and 7 Ca (2 at 3.16, 4 at 3.21 and 1 at 3.41 Å)", "Al2 and Al3": "2 Al at 2.73 Å (113° apart) and 7 Ca at 3.22 to 3.43 Å"}, "lowest_mixture_of_other_formulas": [{"formula": "Ca4Al5", "space_group": "P6_3/mmc", "share_of_atoms": 0.442, "formation_energy_eV_per_atom": -0.315, "structure_is_by_analogy": true}, {"formula": "Ca2Zn2Al", "space_group": "Immm", "share_of_atoms": 0.312, "formation_energy_eV_per_atom": -0.328, "structure_is_by_analogy": true}, {"formula": "Ca8Al3", "space_group": "P-1", "share_of_atoms": 0.245, "formation_energy_eV_per_atom": -0.185, "structure_is_from": "the Materials Project"}], "energy_above_that_mixture_meV_per_atom": 36}, "structure": {"cell": {"a": 4.03, "b": 4.555, "c": 11.797}, "sites": [["Ca", "1a", 0, 0, 0], ["Ca", "1b", 0, 0.5, 0.3055], ["Ca", "1c", 0.5, 0, 0.5077], ["Ca", "1d", 0.5, 0.5, 0.8009], ["Zn", "1a", 0, 0, 0.711], ["Al", "1b", 0, 0.5, 0.5943], ["Al", "1c", 0.5, 0, 0.2168], ["Al", "1d", 0.5, 0.5, 0.0888]], "relaxed_in": "r²SCAN", "before_relaxation": {"source": "a calculated one from the Alexandria database", "space_group": "Pmm2", "cell": {"a": 3.915, "b": 4.612, "c": 11.904}, "sites": [["Ca", "1a", 0, 0, 0], ["Ca", "1b", 0, 0.5, 0.311], ["Ca", "1c", 0.5, 0, 0.5078], ["Ca", "1d", 0.5, 0.5, 0.8047], ["Zn", "1a", 0, 0, 0.7148], ["Al", "1b", 0, 0.5, 0.5953], ["Al", "1c", 0.5, 0, 0.2199], ["Al", "1d", 0.5, 0.5, 0.0905]]}}, "notes_on_the_results": {"notes": ["The relaxed crystal is itself among the listed phases, one from Alexandria.", "No lower state came from starting with parallel or opposed spins."]}, "run_times": {"relaxation_and_ground_state": ["The learned potential PET-MAD, first guess at the structure, which DFT may not use (8 atoms): 17 s on 4 vCPUs (AMD EPYC).", "r²SCAN single point, 11 runs (8 atoms): from 15 s (168 k-points, light settings) to 42 s (168 k-points, spin-polarised, light settings) on 4 vCPUs (AMD EPYC), summing to 5.7 min.", "r²SCAN relaxation (8 atoms, 168 k-points, 6 steps): 11 s on 16 vCPUs (AMD EPYC).", "r²SCAN single point with band energies (8 atoms, 200 k-points, bands at 207 k-points): 19 s on 16 vCPUs (AMD EPYC).", "Together these used 32 vCPU-minutes."]}}